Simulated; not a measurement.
{"formula": "PbSe", "space_group": "Fm-3m", "property": "relaxed structure and formation energy", "method": {"name": "r²SCAN+rVV10", "program": "dft", "known_error": "On compounds with a large volume per atom in our tests, it missed measured formation enthalpies by 0.06 eV per atom and volumes by 1.7% on average. Its competing phases and elements may have used one too. Put on one zero, their energies agreed within 0.13 meV per atom in nine of ten, but about one magnetic run in fifty ended in another state."}, "notes": ["The hull is built from a list of measured and predicted phases of these elements, in the same method. Most of those were relaxed by a learned potential and then loosely by DFT, which in a few left the potential's cell as it was.", "Without spin–orbit coupling, which lowers free atoms of Tl, Pb, Bi and Po, the cohesive energy is too high.", "The formation energy is relative to fcc Pb and trigonal Se.", "Without spin–orbit coupling, the gap in r²SCAN+rVV10 of a compound of Pb, Bi or Po can be far wider than the real one, as it is in PbTe and Bi₂Te₃.", "With spin–orbit coupling a gap in r²SCAN+rVV10 is usually too narrow, so it needn't be nearer the real one than the gap without."], "caution": "Some of these results are doubtful; see the notes after them.", "values": {"formation_energy_eV_per_atom": -0.669, "energy_above_hull_meV_per_atom": 0, "cohesive_energy_eV_per_atom": 3.57, "band_gap_eV": 0.56, "gap_is_direct": true, "least_direct_gap_eV": 0.56, "density_g_per_cm3": 8.21, "volume_Å3_per_atom": 28.93, "magnetic_order": "none", "formation_energy_with_spin_orbit_eV_per_atom": -0.563, "band_gap_with_spin_orbit_eV": 0.0, "states_at_fermi_level_with_spin_orbit_per_eV_per_atom": 0.001, "dimensions_of_bonding": 3, "is_polar": false, "nearest_neighbours_Å": {"Pb–Se": 3.07}, "neighbours": {"Pb": "6 Se at 3.07 Å [PbSe₆ octahedron]", "Se": "6 Pb at 3.07 Å"}, "lowest_mixture_of_other_formulas": [{"formula": "PbSe2", "space_group": "I4/mcm", "share_of_atoms": 0.75, "formation_energy_eV_per_atom": -0.416, "structure_is_from": "the Materials Project"}, {"formula": "Pb", "share_of_atoms": 0.25}], "energy_above_that_mixture_meV_per_atom": -358}, "measured": ["Measured at 298 K: a = 6.121 Å (Noda et al., Acta Crystallographica C, 1987; COD 9011360). The relaxed volume is 0.9% larger.", "The measured enthalpy of formation is −0.514 ± 0.031 eV per atom, by oxide-melt solution calorimetry, taken here to be of the form with space group Fm-3m (Deore et al., American Mineralogist, 2008).", "The measured band gap is 0.145 eV, at 4.2 K, by magneto-optical Landau-level spectroscopy, on a film, taken here to be of the form with space group Fm-3m (Krizman et al., arXiv:1810.10490, 2018).", "The measured slope of the gap with temperature is 0.45 meV/K, from a linear fit shared with its tin alloys, from 77 to 300 K, by optical transmission, on a single-crystal film (Strauss, Physical Review, 1967).", "The measured distance between the levels that may invert is 0.145 eV, at 4.2 K, by magneto-optical Landau-level spectroscopy, on a film (Krizman et al., arXiv:1810.10490, 2018).", "The measured topological class is trivial, by scanning tunnelling spectroscopy and photoemission, on a single crystal (Gyenis et al., arXiv:1306.0043, 2013).", "The measured electron mass is 0.04 ± 0.008 mₑ, the transverse mass, at 4 K (quoted by Egerton, thesis, 1968).", "The measured hole mass is 0.034 ± 0.007 mₑ, the transverse mass, at 4 K (quoted by Egerton, thesis, 1968).", "The measured positron lifetime in the perfect crystal is 220 ps (quoted by Kuriplach and Barbiellini, arXiv:1308.5808, 2013).", "The measured bulk modulus is 47.9 GPa, at 298 K, by neutron diffraction under pressure, on a powder (Knight et al., 2022).", "Another published value of the bulk modulus is 54.1 GPa, at 300 K (quoted by Zhang et al., Physical Review B, 2009).", "The measured isotropic shear modulus is 26.2 GPa (quoted by Toher et al., arXiv:1611.05714, 2016).", "The measured isotropic Poisson's ratio is 0.291 (quoted by Toher et al., arXiv:1611.05714, 2016).", "The measured hardness is 0.44 GPa, a Vickers hardness, under about 2 N, by indentation, on a polycrystal (Schmidt, thesis, 2014).", "The measured Debye temperature is about 153 K, from the low-temperature heat capacity, on a polycrystal (Pan et al., arXiv:1604.03822, 2016).", "The measured melting point is 1351 K (quoted by Mousatov and Hartnoll, arXiv:1908.04792, 2019).", "The measured heat capacity is 25.1 J/(K·mol of atoms), at 298 K (quoted by the CRC Handbook of Chemistry and Physics, 2000).", "The measured standard entropy is 51.25 J/(K·mol of atoms), at 298 K (quoted by the CRC Handbook of Chemistry and Physics, 2000).", "The measured linear thermal expansion is 19.4 × 10⁻⁶/K, at room temperature (quoted by Shi et al., Applied Physics Letters, 2000).", "The measured Grüneisen parameter is 2, at 298 K, by neutron diffraction, on a powder (Knight et al., Materials Advances, 2022).", "The measured thermal conductivity of the lattice is about 1.9 W/(m K), at room temperature, by laser flash, on a single crystal (Androulakis et al., arXiv:1108.2109, 2011).", "The measured static permittivity is 210 (quoted by Weerdenburg et al., The Journal of Physical Chemistry C, 2024).", "The measured electronic permittivity is 23, from the refractive index (quoted by Egerton, thesis, 1968).", "The measured electron mobility is 1000 cm²/(V s), at 295 K, by the Hall effect, on a single crystal (quoted by Egerton, thesis, 1968).", "The measured hole mobility is 930 cm²/(V s), at 295 K, by the Hall effect, on a single crystal (quoted by Egerton, thesis, 1968).", "The measured elastic constants are C₁₁ = 123.7 GPa, C₁₂ = 19.3 GPa and C₄₄ = 15.9 GPa, at 300 K (quoted by Zhang et al., Physical Review B, 2009).", "A measured enthalpy of formation is usually for about 298 K, and from the elements in their standard states. It includes zero-point motion and the heat that the compound and its elements take up from 0 K, which a calculated formation energy leaves out.", "A measured gap includes the effects of vibrations and of spin–orbit coupling, which usually narrow it, and an optical one is lower again by the exciton's binding. Where the gap is indirect, a value that isn't said to be direct or indirect may be the lowest direct gap.", "Measured: band gap 0.27 eV (cubic, 300 K).", "Measured: cohesive energy 523 kJ/mol (heats of formation).", "Measured: cohesive energy 523 kJ/mol, or 2.71 eV per atom (heats of formation).", "Measured: density 8.1 g/cm³ (300 K).", "Measured: formation enthalpy -24.6 kcal/mol, or -0.533 eV/atom (clausthalite).", "Measured: formation enthalpy -102.9 kJ/mol (298 K).", "Measured: formation enthalpy -99.6 kJ/mol.", "Measured: smallest direct gap 0.29 eV (rocksalt, 300 K).", "Measured: smallest direct gap 0.29 eV (rocksalt, 300 K, direct).", "Measured: volume 28.45 Å³/atom (120 K, diffraction).", "Measured: volume 28.67 Å³/atom (298 K, diffraction)."], "structure": {"cell": {"a": 6.14}, "sites": [["Pb", "4a", 0, 0, 0], ["Se", "4b", 0.5, 0.5, 0.5]], "relaxed_in": "r²SCAN+rVV10", "before_relaxation": {"source": "a calculated one from the Materials Project", "space_group": "Pnma", "cell": {"a": 13.22, "b": 4.456, "c": 4.415}, "sites": [["Pb", "4c", 0.1404, 0.25, 0.0897], ["Se", "4c", 0.3577, 0.25, 0.0482]]}}, "notes_on_the_results": {"notes": ["DFT reaches this structure both by itself and after a learned potential has taken the relaxation's first steps. No distortion of lower symmetry was looked for, except any that an order of spins or orbitals brings, so the crystal may be unstable against one.", "The values with spin–orbit coupling rest on a further run, with no atom moved. All the others leave it out. In our tests on four compounds of Pb, formation energies lay 0.12 eV per atom below measured enthalpies on average without the coupling, and 0.03 below with it. The states at the Fermi level that it has with the coupling are averaged over about 0.1 eV, and the mesh of k-points doesn't resolve so few.", "With a gap as narrow as this crystal's, r²SCAN+rVV10 can put the wrong valley lowest, as it does in Ge.", "The crystal's relaxation began in space group Pnma with 8 atoms in the primitive cell, and ended within 0.03 Å of the higher symmetry of space group Fm-3m.", "Through its 6 Se, Pb shares edges with 12 Pb, and corners with 6 Pb (Pb–Se–Pb 180°).", "An estimate puts this formula's other structure higher. It rests on a stored DFT result in the DFT code's r²SCAN+rVV10. The nearest is in space group Cmcm, and is estimated to lie about 35 meV per atom higher.", "The relaxed crystal is itself among the listed phases, one from the Materials Project, and the Materials Project or the COD lists a sample in its space group.", "No moments survive from a start with parallel spins.", "The band gap is direct, at L.", "With spin–orbit coupling any gap is at most 0.03 eV."]}, "run_times": {"relaxation_and_ground_state": ["r²SCAN+rVV10 single point, 5 runs: from 4 s (2 atoms, 6×6×6 k-mesh, spin-polarised) to 15 s (8 atoms, 32 k-points, spin-polarised) on 4 vCPUs (AMD EPYC), summing to 40 s.", "r²SCAN+rVV10 relaxation, 4 runs: from 4 s (2 atoms, 7×7×7 k-mesh, 3 steps) to 23 s (8 atoms, 32 k-points, 8 steps) on 4 vCPUs (AMD EPYC), summing to 63 s.", "r²SCAN+rVV10 relaxation (8 atoms, 196 k-points, 4 steps): 11 s on 16 vCPUs (AMD EPYC).", "r²SCAN+rVV10 single point with band energies, 2 runs (2 atoms, 7×7×7 k-mesh): 3 s (bands at 3 k-points) and 5 s (bands at 73 k-points) on 4 vCPUs (AMD EPYC).", "r²SCAN+rVV10+SOC single point with band energies (2 atoms, 6×6×6 k-mesh, bands at 6 k-points): 6 s on 4 vCPUs (AMD EPYC).", "r²SCAN+rVV10+SOC single point with density of states (2 atoms, 13×13×13 k-mesh): 16 s on 4 vCPUs (AMD EPYC).", "Together these used 12 vCPU-minutes."]}}